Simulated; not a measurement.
{"formula": "NdCoB5O10", "space_group": "P2_1/c", "property": "refractive index and optical absorption", "method": {"name": "r²SCAN+U by independent particles, moved to HSE06's gap, without excitons, local fields, phonons or spin–orbit coupling", "program": "our DFT code", "known_error": "We have no test on magnets or with 4f electrons held in the core, and in our tests on 54 other crystals with direct gaps over 1.2 eV, it missed the refractive index measured below the gap by 3% on average."}, "notes": ["In a magnet one shift for all transitions is crude, and those within an ion's own shell, which colour many such crystals, are missing. The 4f electrons of Nd are held in the core, so every transition from or to them is missing, and the real crystal can absorb light below these onsets.", "The onsets share the error of HSE06's gap. In our tests on 44 magnetic insulators of 3d metals, HSE06 missed the measured gap, mostly an edge of absorption, by 0.7 eV on average, and was usually too wide.", "The remaining notes are on the crystal's structure and ground state.", "Nd is calculated as trivalent, with its 4f electrons held in the core, so their moment and levels are left out. Its PAW file is pslibrary's, regenerated with an added f projector that was set by agreement with VASP.", "In our tests on oxides, the gap in r²SCAN with a U missed measured ones by 0.5 eV on average, and was about as often too wide as too narrow.", "r²SCAN+U can choose the wrong magnetic order, or give one to a crystal that really has none."], "caution": "The crystal's structure or ground state is in some doubt; see the notes after the results.", "values": {"refractive_index_at_long_wavelengths": 1.76, "electronic_permittivity": 3.09, "refractive_index_at_589_nm": 1.77, "refractive_index_at_589_nm_by_polarisation": {"at 12° from a": 1.75, "along b": 1.78, "at 53° from c": 1.79}, "birefringence_at_long_wavelengths": 0.04, "birefringence_at_589_nm": 0.042, "abbe_number": 68, "onset_of_direct_absorption_at_1_per_μm_eV": 5.55, "onset_above_band_gap_eV": 0.49, "onset_of_direct_absorption_at_10_per_μm_eV": 7.74, "direct_absorption_at_589_nm_per_μm": 0, "efficiency_of_an_ideal_solar_cell_0.5_μm_thick_by_direct_absorption_percent": 0.0}, "structure": {"cell": {"a": 8.695, "b": 7.618, "c": 12.52, "beta": 131.05}, "sites": [["Nd", "4e", 0.0532, 0.1865, 0.235], ["Co", "4e", 0.4741, 0.59, 0.8742], ["B", "4e", 0.0929, 0.6724, 0.6089], ["B", "4e", 0.1562, 0.5944, 0.0039], ["B", "4e", 0.2702, 0.0339, 0.052], ["B", "4e", 0.353, 0.5807, 0.2649], ["B", "4e", 0.4853, 0.185, 0.9144], ["O", "4e", 0.0293, 0.7221, 0.989], ["O", "4e", 0.0867, 0.1076, 0.9141], ["O", "4e", 0.118, 0.5418, 0.8862], ["O", "4e", 0.2125, 0.719, 0.2395], ["O", "4e", 0.2269, 0.5219, 0.6435], ["O", "4e", 0.3189, 0.5346, 0.1357], ["O", "4e", 0.3224, 0.0822, 0.8113], ["O", "4e", 0.3199, 0.6264, 0.5093], ["O", "4e", 0.4332, 0.1535, 0.4306], ["O", "4e", 0.4426, 0.1519, 0.1291]], "relaxed_in": "r²SCAN+U (U = 2.3 eV on Co)", "starting_structure": "a measured one from the Crystallography Open Database"}, "ground_state": {"method": "r²SCAN+U", "program": "our DFT code", "energy_above_hull_meV_per_atom": 0, "magnetic_order_without_4f_moments": "ferromagnetic", "kind_of_order_is_decided_in_this_method": false}, "notes_on_the_results": {"notes": ["Every transition is moved up by 1.13 eV, which makes the least direct gap 5.06 eV, as in HSE06. That is also its band gap.", "The transition across r²SCAN+U's least direct gap, at Γ, is weak: its Kane energy 2|p|²/m is 0.02 eV, as a mean over polarisations. That is summed over the 4 transitions within about 0.03 eV of the lowest. The first transition at that point whose mean Kane energy is 1 eV or more lies 2.84 eV higher.", "Direct absorption that is under 1 per μm, but can still matter in a thick piece, begins at the least direct gap of 5.06 eV.", "Some polarisation reaches 1 per μm at 5.09 eV, and each has done so by 5.86 eV. But they don't all reach it at once until 6.01 eV.", "Up to 12 eV, the mean ε₂, smoothed by 0.1 eV, has a peak of 3.7 at 10.6 eV.", "The remaining notes are on the crystal's structure and ground state.", "The magnetic order is undecided, since the lowest states are too close to rank with confidence."]}, "run_times": {"this_property": ["Our DFT code, HSE06 single point with band energies (68 atoms, 12 k-points, bands at 7 k-points, spin-polarised): 12 min on 32 vCPUs (AMD EPYC).", "Our DFT code, r²SCAN+U single point with independent-particle optics (68 atoms, 75 k-points, 409 bands, k·p interpolation between the k-points, spin-polarised): 4.0 min on 16 vCPUs (AMD EPYC).", "Our DFT code, r²SCAN+U single point with independent-particle optics (68 atoms, 75 k-points, 1 k-point for the optics, 140 empty bands, spin-polarised): 4.5 min on 16 vCPUs (AMD EPYC).", "Together these used 8.5 vCPU-hours."]}}